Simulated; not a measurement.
{"formula": "Zr4FeIr", "space_group": "I422", "property": "altermagnetism and spin splitting", "method": {"name": "r²SCAN", "program": "dft", "known_error": "Its classing of a given order agreed with a second analysis for all 137 antiferromagnets in our tests, so it is as sure as the calculated order and structure."}, "notes": ["In the calculated order, spins are opposed in all of the Fe–Fe pairs at 5.38 Å and in none at 5.77 Å. The real crystal's pattern can be another.", "The values leave out spin–orbit coupling.", "The remaining notes are on the crystal's structure and ground state.", "r²SCAN puts the magnetic metals Cr, Fe and Co too low in energy beside many of their compounds, so one that has been made can seem unstable, most of all where that element is among its competing phases.", "r²SCAN can give a metal moments that are too large, or that the real one lacks, and can choose the wrong order."], "values": {"is_altermagnet": false, "largest_spin_moment_within_a_sphere_μB": 1.68}, "structure": {"cell": {"a": 6.419, "c": 5.771}, "sites": [["Zr", "8j", 0.1772, 0.6772, 0.25], ["Fe", "2a", 0, 0, 0], ["Ir", "2b", 0, 0, 0.5]], "relaxed_in": "r²SCAN", "starting_structure": "a calculated one, made by putting other elements into a structure from the Materials Project or the Crystallography Open Database and relaxing it with the learned potential PET-OMat"}, "ground_state": {"method": "r²SCAN", "program": "dft", "energy_above_hull_meV_per_atom": 75, "magnetic_order": "antiferromagnetic"}, "notes_on_the_results": {"notes": ["It isn't an altermagnet, since a translation takes one spin's atoms to the other's, which makes the two spins' bands the same at every k-point. None of the orders that were searched is one."]}}